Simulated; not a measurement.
{"formula": "SbSeI", "space_group": "Pnma", "property": "the optical frequencies, with the atoms that move in each", "method": {"name": "lattice dynamics at Γ, starting from the crystal as relaxed in vdW-DF-cx", "program": "VASP 6.6.1", "run_in": "vdW-DF-cx", "as_run": ["VASP calculated the vibrations at Γ from displacements in vdW-DF-cx, for the relaxed crystal."], "in_general": "The harmonic frequencies at the zone centre of the primitive cell are calculated in the ground state's own method and magnetic order, for a metal or an insulator. They leave out the longitudinal shift, anharmonicity and the rest of the zone, so they can't show that a crystal is stable. Against 15 or more crystals' measurements, r²SCAN's and HSE06's highest frequency was typically 2 or 3% off, more if soft. Our DFT code gives the force constants, or VASP the forces on displaced atoms, from which our own scripts take them. The scripts impose the crystal's symmetry and the acoustic sum rule, and find the modes."}, "notes": ["VASP calculated the vibrations at Γ from displacements in vdW-DF-cx, for the relaxed crystal."], "values": {"lowest_optical_vibration_at_Γ_in_cm⁻¹": 29, "highest_vibration_at_Γ_without_the_longitudinal_shift_in_cm⁻¹": 204}, "structure": {"cell": {"a": 8.621, "b": 4.108, "c": 10.426}, "sites": [["Sb", "4c", 0.1242, 0.25, 0.1284], ["Se", "4c", 0.3313, 0.25, 0.4498], ["I", "4c", 0.0169, 0.25, 0.6729]], "relaxed_in": "vdW-DF-cx", "starting_structure": "a measured one from the Crystallography Open Database"}, "notes_on_the_results": {"notes": ["Optical vibrations at Γ in cm⁻¹, each with the element that has the largest share of its kinetic energy: 29 (60% Sb), 34 (49% I), 43 (56% I), 46 (51% Sb), 49 (62% I), 51 (84% Sb), 54 (50% I), 55 (77% Sb), 59 (71% I), 61 (87% I), 63 (77% I), 63 (69% I), 73 (54% I), 74 (89% I), 78 (84% I), 94 (45% Sb), 95 (51% I), 101 (58% I), 101 (49% Sb), 110 (36% Sb), 119 (39% Se), 128 (76% Se), 130 (78% Se), 138 (94% Se), 140 (92% Se), 170 (66% Se), 174 (64% Se), 179 (58% Se), 183 (50% Se), 199 (70% Se), 203 (57% Se), 204 (61% Se), 204 (70% Se). In a polar crystal these are the transverse frequencies.", "Each element's frequency in cm⁻¹, if one of its atoms moved in every primitive cell, all in step, with the other atoms held, as a root mean square over sites and directions: Sb 112, Se 148 and I 72. The root mean square of all the frequencies at Γ, with the three acoustic ones as zero, is 115 cm⁻¹."]}, "run_times": {"this_calculation": ["VASP, vdW-DF-cx forces in one displaced cell for Γ phonons, 24 runs (12 atoms): from 1.8 min (72 k-points) to 13 min (240 k-points) on 16 vCPUs, summing to 2.4 h."]}}